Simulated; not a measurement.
{"material": "amorphous SiO₂/largely crystalline HfO₂ with an oxide layer of 75% Ge and 25% Sc", "family": "dipole layers between amorphous silica and largely crystalline hafnia", "design": {"dopant": "Ge", "codopant": "Sc", "share": 25}, "added_cations_1e14_per_cm2": {"Ge": 5.44, "Sc": 1.81}, "method": "Learned potentials made this structure. NEP89 quenched the two films, and PET-MAD relaxed them, and then, with every mass set to 25 u, melted the middle of the stack at 5000 K, held it at 3200 K for 4.5 ps, cooled it to 1400 K in 9 ps and then to 100 K, and relaxed it. r²SCAN at 500 eV (PAW, Γ point, dipole correction) then relaxed it for up to 12 steps, towards 0.12 eV/Å. Atoms tagged 0 stayed where the potentials put them, and those tagged 2 moved as one body. The undoped stacks' and crystalline oxides' values were calculated beforehand in the DFT code, with the same PAW files. A threshold shift is the vacuum step of a blank, which is the same stack with a layer of HfO₂, less this stack's.", "check_against_measurements": "This method missed its check: for six elements, differences between mean shifts were 0.32 V off, where 0.25 was allowed and predicting no change gives 0.44. That supports a large change's direction, and not its size. The other quantities are unchecked. No measured shift was compared for Ge. Measured with Sc alone, in other stacks: −0.05 V for a whole film of its oxide, with fixed charge taken out (Adachi et al., ECS Transactions 11(4), 157, 2007).", "limits": "There is no silicon channel, gate metal or fixed charge, and the layer was put at the interface by hand. The potentials have no explicit long-range electrostatics. PET-MAD's energies favour large dipoles more than r²SCAN's do, so it probably exaggerates differences between layers. The slab's free faces can set its gap. The melt's height is fixed by an assumed volume for each oxide, which the added thickness mostly repeats.", "note": "This is one small glass. Its step scatters from glass to glass by 0.6 to 1.2 V, depending on the layer, so only the mean of many is a prediction. A state's shares are as the DFT code divides it among the atoms, and another division would give other shares.", "zero_of_the_shifts": "The blank only adds HfO₂ to HfO₂, which should shift nothing, yet its vacuum step lies 0.26 ± 0.05 V from that of the stack with no layer, for an unknown cause. So the zero of these shifts is unsure by about that much, and those from the blank were mostly more negative than the measured ones. This layer's mean shift is negative from the blank and positive from the stack with no layer, so the calculation doesn't show which way it moves a threshold.", "threshold_shift_of_all_cells_V": {"mean": -0.176, "standard_error": 0.079, "cells": 125, "mean_from_the_stack_with_no_layer": 0.093}, "r2SCAN": {"vacuum_step_hafnia_less_silica_eV": -1.272, "slab_gap_eV": 4.326, "highest_filled_state_shares": {"O": 0.96, "Si": 0.02, "Hf": 0.0, "Ge": 0.01, "Sc": 0.0}, "lowest_empty_state_shares": {"O": 0.48, "Si": 0.01, "Hf": 0.4, "Ge": 0.08, "Sc": 0.02}, "threshold_shift_V": 0.356, "largest_force_left_eV_per_angstrom": 0.068, "dopants": {"Ge": {"effective_coordination_number": 4.12, "oxygen_bond_angstrom": 1.759, "share_of_its_oxygens_on_Si": 0.3, "share_of_its_oxygens_on_Hf": 0.57}, "Sc": {"effective_coordination_number": 4.36, "oxygen_bond_angstrom": 2.029, "share_of_its_oxygens_on_Si": 0.6, "share_of_its_oxygens_on_Hf": 0.4}}, "Si_O_Si_bridges": 42, "oxygens_on_one_Si": 12, "O_O_bonds": 0}, "structure_from_the_learned_potentials": {"cell_angstrom": [10.5, 10.5, 30.0], "elements": "O O O O O O O O O O Si O O Si O Si O Si Si Si O O Si O Si Si O O O O O O O O O Si Si Si Si O O O O Si Si Si Si O O O O O O Si O Si Si Si O Si Si O O O Si O O O O O O O O O Hf O O Hf O O O O Hf Hf O Hf Hf O O O O O O O Hf Hf Hf O O O Hf O O O O Hf O O O O O Hf Hf O O O O Hf O O O Hf Hf O O Hf Hf O O O Hf O Hf O O Hf Hf O Hf O Hf O O O O O Ge Ge Ge O Ge O O O O Sc O Ge O Sc O O O Ge O O O", "tags": "11111101011001100110110011000111111010000000110010101101010001010100000021221212222211112112111112211221111222121222221121212211222221111121221111111111111111111111111", "positions_angstrom": [[1.987, 4.871, 11.893], [5.02, 9.247, 13.239], [2.73, 2.062, 11.837], [1.218, 0.507, 10.456], [9.847, 5.241, 11.448], [2.33, 3.256, 14.251], [4.453, 9.65, 7.18], [0.781, 4.488, 16.193], [8.537, 1.467, 6.731], [8.542, 7.316, 10.944], [3.419, 5.653, 12.043], [7.376, 3.233, 5.418], [0.946, 4.693, 7.42], [5.439, 3.899, 13.802], [5.7, 0.025, 10.955], [6.876, 3.673, 9.342], [5.668, 2.308, 6.943], [9.751, 0.972, 16.195], [1.507, 2.066, 10.744], [7.638, 4.477, 6.459], [7.512, 4.789, 10.348], [6.961, 2.124, 9.862], [7.037, 1.801, 6.204], [3.736, 7.984, 9.239], [1.404, 4.477, 14.714], [10.36, 10.258, 9.957], [4.227, 7.091, 6.832], [0.634, 2.072, 7.012], [2.06, 8.692, 7.314], [3.001, 9.752, 16.841], [4.486, 4.983, 13.027], [4.049, 5.753, 10.574], [9.08, 1.945, 15.126], [0.307, 2.812, 11.58], [0.078, 4.347, 13.683], [10.15, 5.696, 7.444], [8.857, 8.533, 12.032], [1.544, 3.213, 7.75], [5.978, 0.838, 9.591], [6.539, 0.26, 5.827], [0.088, 8.867, 9.146], [5.784, 6.479, 8.809], [7.687, 3.846, 7.957], [4.573, 2.698, 8.069], [5.927, 9.219, 11.879], [4.809, 7.028, 9.96], [0.469, 8.68, 7.564], [9.09, 5.178, 6.319], [5.624, 7.874, 11.046], [5.279, 3.87, 8.984], [6.603, 7.002, 14.216], [10.352, 9.984, 6.788], [4.753, 2.476, 13.411], [3.19, 2.125, 13.413], [9.738, 0.863, 8.919], [0.48, 4.341, 12.06], [5.798, 6.813, 7.202], [8.792, 5.821, 10.38], [4.536, 1.378, 9.025], [9.944, 0.983, 7.318], [3.575, 8.362, 7.65], [7.419, 9.155, 12.446], [6.461, 5.6, 6.373], [3.176, 7.196, 12.495], [6.073, 9.755, 7.043], [5.35, 4.174, 15.398], [9.519, 5.755, 8.937], [6.605, 8.215, 6.891], [3.15, 3.108, 7.409], [6.627, 10.364, 8.459], [1.504, 2.949, 9.337], [10.481, 7.232, 7.047], [4.644, 1.373, 22.764], [0.783, 5.258, 18.787], [1.141, 8.094, 24.154], [1.139, 9.348, 22.571], [6.404, 0.002, 20.929], [6.39, 5.509, 23.053], [9.043, 9.993, 16.2], [1.144, 6.622, 22.766], [6.39, 4.135, 24.524], [8.137, 9.35, 22.571], [9.891, 5.511, 23.054], [4.643, 2.842, 24.155], [3.029, 0.792, 14.314], [1.238, 4.252, 20.37], [6.574, 1.314, 19.254], [9.858, 4.846, 20.942], [8.141, 6.625, 22.764], [5.087, 4.966, 18.661], [3.026, 6.01, 17.349], [1.144, 4.097, 22.574], [4.04, 7.68, 15.305], [6.359, 8.003, 20.701], [3.276, 7.951, 17.588], [1.082, 9.132, 20.455], [2.692, 1.219, 19.055], [2.893, 1.695, 24.581], [2.891, 4.136, 24.532], [6.18, 2.865, 20.457], [8.062, 4.026, 20.426], [9.886, 1.696, 24.581], [2.893, 6.946, 24.582], [1.013, 7.533, 16.805], [7.681, 4.882, 18.682], [6.42, 6.595, 19.159], [8.048, 7.712, 18.79], [6.39, 9.386, 24.529], [8.142, 1.378, 22.755], [4.641, 6.625, 22.762], [2.696, 8.298, 19.535], [9.889, 0.26, 23.054], [4.608, 4.188, 20.45], [6.39, 6.944, 24.581], [9.891, 6.946, 24.58], [4.647, 9.349, 22.569], [4.638, 4.097, 22.573], [2.891, 0.26, 23.054], [7.841, 10.222, 18.744], [8.524, 2.156, 19.816], [1.14, 1.373, 22.771], [4.699, 9.308, 20.358], [4.643, 8.094, 24.153], [9.798, 0.095, 20.822], [2.891, 9.387, 24.523], [8.141, 2.844, 24.15], [6.275, 4.228, 17.152], [3.192, 2.943, 19.893], [8.141, 4.102, 22.568], [6.396, 1.693, 24.578], [8.14, 8.094, 24.155], [9.89, 4.138, 24.525], [6.393, 0.257, 23.053], [2.915, 5.31, 20.954], [9.783, 1.619, 17.653], [7.695, 8.896, 17.172], [8.184, 8.994, 20.456], [6.441, 6.548, 16.967], [1.141, 2.846, 24.158], [6.422, 5.378, 20.922], [2.892, 5.508, 23.058], [9.886, 9.387, 24.526], [6.417, 2.35, 17.584], [9.507, 9.809, 11.225], [9.65, 8.155, 13.361], [8.78, 7.521, 16.01], [2.7, 7.503, 14.138], [7.524, 6.401, 15.585], [2.401, 0.593, 15.932], [2.872, 10.474, 20.917], [1.291, 5.835, 17.253], [2.044, 5.918, 14.507], [8.009, 4.737, 15.772], [6.977, 3.838, 13.323], [2.613, 1.822, 17.157], [10.412, 8.623, 15.176], [1.665, 8.809, 14.319], [10.039, 1.236, 19.373], [9.965, 8.056, 20.562], [8.631, 3.579, 14.271], [6.203, 9.294, 15.951], [4.656, 0.432, 19.076], [0.941, 10.491, 18.945], [5.545, 8.371, 14.655], [5.055, 8.12, 18.588], [0.672, 0.372, 15.623], [0.845, 2.334, 19.834]]}, "structure_after_r2SCAN": {"cell_angstrom": [10.5, 10.5, 30.0], "elements": "O O O O O O O O O O Si O O Si O Si O Si Si Si O O Si O Si Si O O O O O O O O O Si Si Si Si O O O O Si Si Si Si O O O O O O Si O Si Si Si O Si Si O O O Si O O O O O O O O O Hf O O Hf O O O O Hf Hf O Hf Hf O O O O O O O Hf Hf Hf O O O Hf O O O O Hf O O O O O Hf Hf O O O O Hf O O O Hf Hf O O Hf Hf O O O Hf O Hf O O Hf Hf O Hf O Hf O O O O O Ge Ge Ge O Ge O O O O Sc O Ge O Sc O O O Ge O O O", "tags": "11111101011001100110110011000111111010000000110010101101010001010100000021221212222211112112111112211221111222121222221121212211222221111121221111111111111111111111111", "positions_angstrom": [[1.831, 4.846, 11.82], [4.862, 9.281, 13.182], [2.626, 2.088, 11.854], [1.177, 0.493, 10.476], [9.733, 5.28, 11.466], [2.164, 3.232, 14.266], [4.453, 9.65, 7.18], [0.495, 4.442, 16.128], [8.537, 1.467, 6.731], [8.437, 7.35, 10.854], [3.256, 5.632, 11.966], [7.376, 3.233, 5.418], [0.946, 4.693, 7.42], [5.235, 3.894, 13.788], [5.648, -0.004, 10.92], [6.876, 3.673, 9.342], [5.668, 2.308, 6.943], [9.42, 0.972, 16.126], [1.438, 2.063, 10.731], [7.638, 4.477, 6.459], [7.474, 4.804, 10.334], [6.962, 2.123, 9.87], [7.037, 1.801, 6.204], [3.736, 7.984, 9.239], [1.195, 4.432, 14.684], [10.327, 10.244, 9.964], [4.227, 7.091, 6.832], [0.634, 2.072, 7.012], [2.06, 8.692, 7.314], [2.617, 9.728, 16.804], [4.277, 4.903, 12.945], [3.933, 5.742, 10.517], [8.754, 1.938, 15.046], [0.177, 2.795, 11.488], [-0.095, 4.248, 13.629], [10.15, 5.696, 7.444], [8.736, 8.524, 11.987], [1.544, 3.213, 7.75], [5.978, 0.838, 9.591], [6.539, 0.26, 5.827], [0.088, 8.867, 9.146], [5.784, 6.479, 8.809], [7.687, 3.846, 7.957], [4.573, 2.698, 8.069], [5.823, 9.201, 11.866], [4.772, 6.993, 9.954], [0.469, 8.68, 7.564], [9.09, 5.178, 6.319], [5.545, 7.815, 11.087], [5.279, 3.87, 8.984], [6.3, 7.004, 14.185], [10.352, 9.984, 6.788], [4.598, 2.422, 13.513], [3.03, 2.098, 13.441], [9.738, 0.863, 8.919], [0.334, 4.307, 12.017], [5.798, 6.813, 7.202], [8.734, 5.849, 10.346], [4.536, 1.378, 9.025], [9.944, 0.983, 7.318], [3.575, 8.362, 7.65], [7.316, 9.162, 12.426], [6.461, 5.6, 6.373], [2.989, 7.159, 12.455], [6.073, 9.755, 7.043], [5.093, 4.273, 15.352], [9.519, 5.755, 8.937], [6.605, 8.215, 6.891], [3.15, 3.108, 7.409], [6.627, 10.364, 8.459], [1.504, 2.949, 9.337], [10.481, 7.232, 7.047], [4.21, 1.409, 22.715], [0.348, 5.252, 18.712], [0.707, 8.13, 24.104], [0.705, 9.384, 22.521], [5.987, 0.043, 20.876], [5.956, 5.546, 23.004], [8.724, 9.995, 16.16], [0.71, 6.659, 22.716], [5.956, 4.171, 24.474], [7.703, 9.386, 22.521], [9.457, 5.548, 23.004], [4.209, 2.879, 24.106], [2.775, 0.753, 14.3], [0.813, 4.287, 20.321], [6.149, 1.349, 19.197], [9.435, 4.88, 20.892], [7.706, 6.662, 22.714], [4.714, 5.015, 18.61], [2.652, 5.994, 17.342], [0.71, 4.133, 22.524], [3.741, 7.677, 15.254], [5.946, 8.046, 20.674], [2.893, 7.942, 17.556], [0.668, 9.17, 20.408], [2.274, 1.258, 19.018], [2.459, 1.731, 24.532], [2.456, 4.172, 24.482], [5.753, 2.894, 20.404], [7.642, 4.052, 20.387], [9.452, 1.733, 24.531], [2.459, 6.983, 24.532], [0.657, 7.5, 16.733], [7.304, 4.927, 18.653], [6.028, 6.647, 19.13], [7.661, 7.755, 18.774], [5.956, 9.423, 24.48], [7.707, 1.414, 22.706], [4.207, 6.661, 22.713], [2.276, 8.322, 19.488], [9.454, 0.296, 23.005], [4.19, 4.229, 20.387], [5.956, 6.98, 24.531], [9.457, 6.982, 24.53], [4.213, 9.386, 22.519], [4.204, 4.134, 22.523], [2.456, 0.297, 23.004], [7.435, 10.268, 18.683], [8.113, 2.198, 19.742], [0.706, 1.409, 22.721], [4.286, 9.345, 20.313], [4.208, 8.13, 24.104], [9.375, 0.14, 20.763], [2.457, 9.424, 24.473], [7.707, 2.88, 24.1], [5.937, 4.26, 17.141], [2.772, 3.008, 19.792], [7.707, 4.138, 22.518], [5.962, 1.73, 24.529], [7.706, 8.131, 24.105], [9.455, 4.174, 24.476], [5.959, 0.294, 23.004], [2.49, 5.342, 20.9], [9.415, 1.649, 17.573], [7.358, 8.91, 17.123], [7.774, 9.047, 20.415], [6.103, 6.62, 16.931], [0.707, 2.882, 24.108], [6.0, 5.417, 20.876], [2.458, 5.544, 23.009], [9.452, 9.424, 24.476], [6.008, 2.377, 17.523], [9.443, 9.793, 11.216], [9.463, 8.054, 13.32], [8.455, 7.535, 15.975], [2.42, 7.47, 14.067], [7.201, 6.409, 15.567], [2.068, 0.578, 15.885], [2.444, 10.51, 20.863], [0.926, 5.807, 17.199], [1.795, 5.884, 14.467], [7.725, 4.758, 15.784], [6.772, 3.87, 13.307], [2.236, 1.813, 17.109], [10.122, 8.605, 15.142], [1.385, 8.771, 14.279], [9.624, 1.272, 19.302], [9.55, 8.106, 20.552], [8.412, 3.632, 14.272], [5.876, 9.323, 15.909], [4.236, 0.468, 19.04], [0.529, 10.519, 18.888], [5.242, 8.373, 14.618], [4.652, 8.15, 18.557], [0.345, 0.387, 15.541], [0.429, 2.361, 19.801]]}, "run_times": ["melt and quench of 2 cells with the learned potential PET-MAD, 64 runs (167 atoms): 2,068 to 11,118 s each on 4 vCPUs (AMD EPYC, Intel Xeon).", "r²SCAN relaxation, 128 runs (167 atoms): 99 to 1,210 s each on 16 vCPUs (AMD EPYC, Intel Xeon).", "HSE06 single point, 4 runs (167 atoms): 429 to 736 s each on 16 vCPUs (AMD EPYC)."]}